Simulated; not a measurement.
{"formula": "Ir5Ga4Al", "space_group": "P4/mmm", "property": "optical response and colour of a metal", "method": {"name": "r²SCAN", "program": "dft", "known_error": "In our tests on 21 metals, its reflectance near 633 nm missed the measured one by 4 percentage points in the median, but by 19 to 28 in copper, TiN and AuAl₂, and in an earlier test by 38 in VN."}, "notes": ["The spectrum is that of independent particles, without local fields or spin–orbit coupling. The free electrons' damping isn't calculated, but taken as 0.1 eV. The transitions between bands are smeared by 0.1 eV, and their lifetimes, which would smooth peaks and dips, are left out.", "A reflectance is a flat surface's at normal incidence, and the colour is that of its mirror reflection in daylight. They and ε are means over polarisations. The film is free-standing and has that mean ε, and the sunlight is AM1.5G. The sphere is far smaller than the wavelength, and a value for a range is a mean over photon energy.", "The lowest plasmon is taken as the first energy at which ε₁ rises through zero with an ε₂ under 2, or under 5 if that zero is sharp. The strongest peak of energy loss can lie far higher. Over 8 eV ε₁ often grazes zero, so the plasmon can be many eV wide, and another zero could have counted. Its energy hasn't been tested against measurement."], "values": {"unscreened_plasma_energy_of_free_electrons_eV": 4.64, "least_unscreened_plasma_energy_over_polarisations_eV": 4.57, "polarisation_of_plasmon_and_onset": "none, as they are those of the mean ε", "lowest_plasmon_eV": 20.21, "interband_onset_eV": null, "reflectance_percent": {"450 nm": 43, "550 nm": 46, "633 nm": 49, "650 nm": 50}, "permittivity_at_633_nm": {"ε1": 1.4, "ε2": 16}, "interband_ε2": {"0.5 eV": 31, "0.75 eV": 29, "1 eV": 26, "1.25 eV": 24, "1.5 eV": 21, "2 eV": 16, "3 eV": 13, "5 eV": 7.4}, "colour_CIELAB": {"L*": 74, "a*": 1, "b*": 4, "C*": 4}, "sunlight_absorbed_by_an_opaque_piece_percent": 46, "daylight_through_a_10_nm_film_percent": 30, "width_of_hyperbolic_range_eV": 0.0, "absorption_of_a_small_sphere_in_water_um2_per_um3": {"400 to 700 nm": 15, "700 to 1350 nm": 6.0}, "mean_interband_ε2_from_800_to_2500_nm": 26}, "structure": {"cell": {"a": 2.981, "c": 15.495}, "sites": [["Ir", "1a", 0, 0, 0], ["Ir", "2g", 0, 0, 0.2035], ["Ir", "2g", 0, 0, 0.4029], ["Ga", "2h", 0.5, 0.5, 0.1008], ["Ga", "2h", 0.5, 0.5, 0.302], ["Al", "1d", 0.5, 0.5, 0.5]], "relaxed_in": "r²SCAN", "starting_structure": "a calculated one from the Alexandria database"}, "ground_state": {"method": "r²SCAN", "program": "dft", "energy_above_hull_meV_per_atom": 12, "magnetic_order": "none"}, "notes_on_the_results": {"notes": ["The DFT code found the electrons' ground state again for the spectrum, with its own PAW datasets, at the structure that an earlier build had relaxed. The spectrum's ε₁ includes, at each photon energy, the part from the empty bands above those that are summed, and from the atoms' cores where their datasets allow that.", "The free electrons' plasma energy is 4.64 eV (4.6 across c and 4.8 along c). The mean ε₁ first rises through zero at 1.62 eV, but with an ε₂ of 20 that is too damped to count as a plasmon. The lowest zero that is sharp, or has little loss, is the plasmon at 20.21 eV.", "The mean ε₂ of the transitions between bands is already over 1 at 0.3 eV, the lowest energy that is looked at, so no onset is given. A clear window, in which it stays under 1 just above the plasmon, is looked for only where the plasmon lies under 5 eV.", "At 633 nm, by axis, ε is 3.4 + 16i across c and −2.5 + 18i along c. Depending on the polarisation, it reflects 47% across c and 54% along c, a contrast of 8 points by the unrounded values.", "The absorption of a small sphere of it in water has no strong, clear peak between 0.5 and 5 eV, but rises to 56 μm² per μm³ by 5 eV. The sphere's plasmon needs ε₁ near −3.5 and a small ε₂.", "From 0.99 eV to 2.51 eV, ε₁ is negative for one polarisation and positive for another, and that is the widest of several such stretches. But to count as hyperbolic it has to be larger in size than ε₂ in both, and no such range is 0.05 eV wide. Within that stretch it comes nearest at 1.84 eV, where ε is 3.0 + 17i across c and −3.3 + 19i along c.", "ε₁ only grazes zero at the plasmon of 20.21 eV, so a small change in ε₁ would remove that crossing. At energies just above the plasmon it stays under 0.02, and it turns negative again at 20.57 eV. Its widest positive stretch after that is from 21.44 eV to the spectrum's end, at 24.00 eV."]}, "run_times": {"this_property": ["r²SCAN single point with independent-particle optics (10 atoms, 400 k-points, 71 empty bands, k·p interpolation between the k-points): 31 s on 16 vCPUs (Intel Xeon)."]}}